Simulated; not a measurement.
{"formula": "ErCuS2", "space_group": "Pnma", "property": "a calculation that gave no result", "of": {"calculation": "band gap's change with temperature"}, "method": {"name": "the non-adiabatic theory of Allen, Heine and Cardona, with r²SCAN's electrons and harmonic phonons from displaced atoms in a supercell", "program": "VASP 6.6.1, and our DFT code for the ground state and the response to a field"}, "notes": ["The remaining notes are on the crystal's structure and ground state.", "Er is calculated as trivalent, with its 4f electrons held in the core, so their moment and levels are left out. Its PAW file is pslibrary's, regenerated with an added f projector that was set by agreement with VASP.", "r²SCAN puts Cu's and Ag's filled d levels too high, so such a compound's gap is typically 0.6 to 1.1 eV too narrow, and can close."], "structure": {"cell": {"a": 13.278, "b": 3.911, "c": 6.214}, "sites": [["Er", "4c", 0.1341, 0.25, 0.0003], ["Cu", "4c", 0.4556, 0.25, 0.1215], ["S", "4c", 0.2956, 0.25, 0.2595], ["S", "4c", 0.4603, 0.25, 0.744]], "relaxed_in": "r²SCAN", "starting_structure": "a measured one from the Crystallography Open Database"}, "ground_state": {"method": "r²SCAN", "program": "our DFT code", "energy_above_hull_meV_per_atom": 0, "magnetic_order_without_4f_moments": "none"}, "notes_on_the_results": {"notes": ["In VASP's runs for the vibrations, its electrons didn't reach self-consistency within our tolerance and number of steps."]}, "run_times": {"this_calculation": ["Our DFT code, r²SCAN single point, 5 runs (16 atoms): from 12 s (48 k-points) to 16 s (112 k-points) on 4 vCPUs (AMD EPYC), summing to 76 s.", "Our DFT code, r²SCAN DFPT permittivity and Born charges with their ground state (16 atoms, 48 k-points, 384-point k-mesh for the field's response in a reduced basis): 4.0 min on 16 vCPUs (AMD EPYC).", "The learned potential PET-OMat, relaxation, and quasi-harmonic phonons in supercells (16-atom unit cell): 3.2 min on 4 vCPUs (AMD EPYC).", "Our DFT code, r²SCAN single point with band energies, 4 runs (16 atoms, 30 k-points, bands at 23 k-points): 11 to 13 s each on 4 vCPUs (AMD EPYC), summing to 48 s."]}}